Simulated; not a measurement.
{"formula": "Rh2MnSn", "space_group": "Fm-3m", "property": "orbital make-up of the electronic states", "method": {"name": "r²SCAN, with Löwdin's projections of the states", "program": "our DFT code", "known_error": "In our tests on 61 crystals, our DFT code and VASP agreed within 0.05 eV on a centre and 1 point on a share nine times in ten, but another choice of orbitals often changes a share by 10 to 60% of itself, and typically moves a centre by 0.1 eV, or by 0.3 for an early metal's d and 0.7 for a metal's p."}, "notes": ["Our DFT code projects the states on free atoms' orbitals, made orthogonal by Löwdin's method, and our own script averages over energy, so counts and shares are approximate.", "A shell's centre is the mean energy of the middle 80% of its filled states, over all its element's atoms, and its marks are the means around their 10% and 90% points. Its count includes its share of the bonds, so a formally empty shell has one too.", "Energies are from the Fermi level, and states are counted down to −12 eV, or −17 for Sn 5s and Sn 5p. A shell may have gaps between its marks, so its centre is a mean and needn't be a level. Weight in a distant band can pull a mark far out, and the centre too.", "Densities of states are of both spins, and are converged to about 5%, except beside narrow peaks and in dips. Those at the Fermi level are averaged over about 0.1 eV, so beside a steep edge they take in its tail.", "The rest of the states lies in shells that aren't named, such as most elements' outer s, or in no orbital, as between the atoms. Most metals' empty p shells aren't projected on, so their neighbours' counts and shares take in part of that weight.", "These states are calculated without spin–orbit coupling, which would split Sn 5p.", "The remaining notes are on the crystal's structure and ground state.", "r²SCAN can give a metal moments that are too large, or that the real one lacks, and can choose the wrong order."], "structure": {"cell": {"a": 6.253}, "sites": [["Rh", "8c", 0.25, 0.25, 0.25], ["Mn", "4a", 0, 0, 0], ["Sn", "4b", 0.5, 0.5, 0.5]], "relaxed_in": "r²SCAN", "starting_structure": "a measured one from the Crystallography Open Database"}, "values": {"filled_shells": {"Rh 4d": {"electrons_per_atom": 8.5, "centre_eV": -2.96, "lower_mark_eV": -5.1, "upper_mark_eV": -1.4}, "Mn 3d": {"electrons_per_atom": 5.5, "centre_eV": -3.11, "lower_mark_eV": -4.9, "upper_mark_eV": -1.4}, "Sn 5s": {"electrons_per_atom": 1.3, "centre_eV": -8.92, "lower_mark_eV": -10.1, "upper_mark_eV": -4.1}, "Sn 5p": {"electrons_per_atom": 2.8, "centre_eV": -4.48, "lower_mark_eV": -6.3, "upper_mark_eV": -1.5}}, "states_at_the_fermi_level_per_eV_per_atom": 0.29, "mean_states_per_eV_per_atom_in_ranges_from_the_fermi_level": {"−1.5 to 0 eV": 0.54, "−0.3 to 0 eV": 0.31, "0 to 0.3 eV": 0.31, "0 to 1.5 eV": 0.51}, "shares_at_the_fermi_level_percent": {"Rh 4d": 56, "Sn 5p": 21, "Mn 3d": 9, "Sn 5s": 2, "the rest": 13}, "states_at_the_fermi_level_per_eV_per_atom_of_its_element": {"Rh 4d": 0.32, "Mn 3d": 0.099, "Sn 5s": 0.024, "Sn 5p": 0.24}}, "ground_state": {"method": "r²SCAN", "program": "our DFT code", "energy_above_hull_meV_per_atom": 0, "magnetic_order": "ferromagnetic"}, "notes_on_the_results": {"notes": ["Within 1.5 eV of the Fermi level the density of states, per eV and atom and averaged over about 0.1 eV, is highest (1.23) at −1.20 eV. Within 1.5 eV of the Fermi level it is lowest (0.17) at −0.50 eV."]}, "run_times": {"this_property": ["Our DFT code, r²SCAN single point with density of states (4 atoms, 10×10×10 k-mesh, 18×18×18 k-mesh for the density of states, spin-polarised): 18 s on 4 vCPUs (AMD EPYC)."]}}